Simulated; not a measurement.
{"material": "amorphous Bi₅₅Pb₂₇Si₁₈ oxide", "family": "optical oxide films and glasses", "design": {"base": "Bi", "second": "Pb", "second_percent": 27, "third": "Si", "third_percent": 18, "fourth": null, "fourth_percent": 0}, "nominal_atomic_percent": {"Bi": 22.4, "O": 59.27, "Pb": 11.0, "Si": 7.33}, "method": "One cell of this glass, which learned potentials quenched from the melt and DFT then relaxed. One cell's values scatter about the glass's. Springs kept the hot anions from pairing. So fast a quench leaves more disorder than a real glass has, and the composition may really crystallise or unmix. VASP then calculated the cells in r²SCAN+rVV10 at one k-point, without spin. A cell counts as relaxed if no force is over 0.15 eV/Å. A learned potential proposes how the ions follow a strain or a field, and directions in which it slides are pinned. That can leave one cell's modulus a fifth too high. The moduli are Voigt's averages, an upper bound. Neighbours are counted within 1.32 times the cation's usual distance to its three nearest anions, and their means are over the cations. The mean bond length averages each kind of bond's median. The formation energy is from the elements' crystals and molecules, whose runs had their own cutoff and k-meshes, with no correction. The electrons' responses are plain r²SCAN's. ε∞ and the Born charges are from our DFT code, by perturbation theory on a 3×3×3 mesh, and the ions' part of κ from its r²SCAN+rVV10 forces at one k-point. For the charges and the ions' part, our DFT code first relaxed each cell's atoms and volume again, in r²SCAN+rVV10. ε∞, the other values and any relaxed structure shown are of the cells as VASP had relaxed them. The spectrum is VASP's, of independent electrons on a 2×2×2 mesh, with the empty bands raised by HSE06's shift. Tauc's line is fitted where α is 30,000 to 200,000 per cm, and no gap is given where it ends well below the cells' lowest transitions. The index is at 633 nm, from our DFT code's ε∞, with that spectrum's dispersion.", "check_against_measurements": {"summary": "Against measurements on dense films and bulk glasses of oxides and oxynitrides, this method's mean error, and its root-mean-square error in a change, were: density 1% low and 5% (45 cases); Young's modulus 18% low and 21% (29 cases); index 1% high and 3% (34 cases); dielectric constant κ 3% low and 37% (76 cases); Tauc gap 13% low and 23% (31 cases, and 1 with no value). Over amorphous materials of all sorts, they were 1% high and 2% for 50 bond lengths, and 1% high and 13% for 53 coordination numbers. No formation energy or thermal conductivity was compared. Those cases had ε∞, the Born charges and the forces from VASP, so the index and κ with our DFT code's haven't been compared with measurements.", "properties": {"density": {"bar": "met", "least_change_taken_as_resolved": "12%"}, "Young's modulus": {"bar": "missed, with an error in a change of 21% (23% among films), against a bar of 11% and 64% for predicting no change", "least_change_taken_as_resolved": "26%"}, "refractive index": {"bar": "missed, with an error in a change of 4.1% among films, against a bar of 3.5% and 19% for predicting no change", "least_change_taken_as_resolved": "7%"}, "dielectric constant κ": {"bar": "missed, with an error in a change of 37% (45% among films), against a bar of 15% and 90% for predicting no change", "least_change_taken_as_resolved": "57%"}, "Tauc gap": {"bar": "missed, with an error in a change of 23%, against a bar of 9% and 39% for predicting no change", "least_change_taken_as_resolved": "26%"}, "mean bond length": {"bar": "missed, with an error in a change of 2.7% among films, against a bar of 2% and 22% for predicting no change", "least_change_taken_as_resolved": "4%"}, "mean coordination number": {"bar": "missed, with an error in a change of 13% (15% among films), against a bar of 10% and 69% for predicting no change", "least_change_taken_as_resolved": "17%"}}}, "atoms_in_the_cell": {"Bi": 22, "O": 58, "Pb": 11, "Si": 7}, "density_g_per_cm3": 7.624, "youngs_modulus_gpa": null, "mean_coordination": 4.675, "mean_bond_length_angstrom": 2.201, "formation_energy_ev_per_atom": -1.653, "static_dielectric_constant": 21.494, "refractive_index": 2.241, "tauc_gap_ev": 3.354, "bulk_modulus_gpa": null, "shear_modulus_gpa": null, "electronic_dielectric_constant": 4.681, "hse06_gap_between_levels_at_gamma_ev": 3.122, "failures": [], "structure_from_the_learned_potential": {"cubic_cell_side_angstrom": 12.27, "positions_angstrom": {"Bi": [[11.236, 4.024, 11.971], [10.855, 10.253, 11.09], [4.504, 4.637, 8.704], [2.257, 2.074, 7.952], [7.771, 0.066, 4.556], [1.428, 9.677, 1.181], [9.503, 6.934, 4.766], [2.407, 3.883, 11.729], [1.438, 11.02, 8.261], [9.679, 4.645, 8.287], [2.178, 12.09, 4.709], [3.84, 8.216, 8.131], [3.982, 5.692, 5.271], [8.444, 9.918, 1.442], [9.418, 10.652, 7.758], [2.061, 8.461, 4.706], [1.556, 0.313, 11.527], [4.662, 10.364, 12.008], [5.352, 11.414, 7.119], [10.881, 1.428, 9.288], [5.203, 2.285, 5.595], [7.214, 6.828, 7.337]], "O": [[0.156, 2.301, 8.188], [2.761, 3.5, 9.63], [5.848, 8.536, 7.911], [2.341, 10.494, 11.64], [3.668, 7.687, 6.112], [8.045, 7.014, 2.927], [11.105, 9.389, 8.122], [11.091, 7.175, 6.569], [9.27, 10.937, 9.784], [3.427, 10.243, 7.599], [9.738, 11.238, 0.354], [0.018, 8.667, 3.659], [5.136, 2.767, 7.982], [6.855, 0.992, 6.53], [2.503, 0.376, 9.213], [10.801, 6.255, 10.931], [10.612, 0.045, 7.507], [7.697, 11.774, 2.313], [3.256, 3.232, 4.798], [5.37, 4.922, 11.318], [8.761, 5.368, 6.029], [6.126, 1.202, 3.817], [0.023, 12.024, 10.182], [9.103, 1.785, 4.467], [0.948, 8.853, 6.588], [10.319, 10.498, 3.088], [5.647, 5.624, 6.727], [0.633, 3.675, 5.214], [4.605, 11.988, 0.991], [10.349, 3.573, 10.123], [9.772, 6.281, 1.027], [0.257, 8.443, 0.032], [7.684, 4.643, 1.563], [7.659, 4.336, 8.69], [9.481, 8.518, 11.792], [1.419, 1.552, 3.876], [4.569, 6.529, 0.981], [4.046, 0.606, 6.157], [3.03, 5.012, 7.115], [3.973, 9.106, 1.329], [1.324, 0.096, 6.622], [0.512, 2.581, 11.539], [10.849, 9.663, 5.583], [0.242, 11.555, 0.728], [5.84, 10.644, 5.312], [6.824, 9.784, 0.042], [8.13, 6.401, 11.219], [1.689, 3.985, 2.745], [2.3, 7.362, 2.23], [7.663, 7.905, 5.573], [3.059, 5.975, 11.099], [0.744, 5.211, 11.978], [1.626, 6.396, 4.84], [0.23, 11.293, 4.151], [9.684, 2.662, 7.564], [9.611, 5.012, 3.332], [5.131, 7.613, 10.834], [4.571, 7.582, 3.476]], "Pb": [[0.741, 5.311, 6.71], [0.584, 5.905, 2.684], [7.213, 8.503, 10.471], [6.254, 1.025, 1.525], [7.423, 4.257, 11.619], [10.892, 0.16, 1.998], [0.726, 7.065, 10.663], [8.029, 3.751, 4.378], [6.397, 8.887, 3.923], [7.305, 2.085, 8.541], [11.111, 1.71, 5.858]], "Si": [[3.895, 7.602, 1.991], [4.578, 6.316, 11.621], [1.764, 3.148, 4.129], [11.496, 10.017, 4.089], [8.69, 5.745, 2.149], [11.599, 8.683, 6.724], [9.589, 6.897, 11.785]]}}, "structure_relaxed_by_dft": {"cubic_cell_side_angstrom": 12.034, "positions_angstrom": {"Bi": [[11.122, 3.554, 0.235], [10.686, 10.003, 11.037], [4.382, 4.642, 8.5], [2.263, 2.113, 7.814], [7.583, 0.028, 4.502], [1.412, 9.456, 1.275], [9.38, 6.842, 4.581], [2.379, 3.878, 11.636], [1.053, 10.987, 7.937], [9.884, 4.513, 8.526], [2.206, 11.97, 4.514], [3.602, 8.301, 8.2], [3.975, 5.47, 4.986], [8.162, 9.603, 1.407], [9.261, 10.43, 7.678], [2.251, 8.344, 4.919], [1.646, 0.21, 11.305], [4.542, 10.203, 11.626], [4.991, 11.228, 7.214], [10.658, 1.324, 9.307], [5.118, 2.362, 5.492], [7.293, 6.23, 7.137]], "O": [[0.116, 2.341, 8.171], [2.653, 3.587, 9.505], [5.455, 9.218, 8.231], [2.211, 9.994, 11.358], [3.806, 7.449, 6.257], [8.115, 6.901, 2.583], [10.835, 9.043, 8.157], [10.727, 6.896, 6.525], [9.127, 10.854, 9.685], [3.096, 10.131, 7.074], [9.502, 10.992, 0.471], [0.154, 8.485, 3.683], [4.988, 2.704, 7.997], [6.8, 1.253, 6.356], [2.469, 0.295, 8.955], [10.401, 6.397, 10.199], [10.705, 11.943, 7.497], [7.356, 11.463, 2.329], [3.179, 3.453, 4.113], [5.134, 4.789, 11.07], [8.645, 5.202, 5.827], [5.942, 1.223, 3.764], [0.091, 11.679, 9.946], [9.018, 1.641, 4.156], [0.966, 8.324, 6.734], [10.006, 10.132, 3.177], [5.685, 5.101, 6.504], [0.597, 3.596, 4.881], [4.35, 11.935, 0.736], [10.005, 3.486, 10.43], [9.79, 5.861, 0.713], [0.08, 8.123, 0.343], [7.708, 4.364, 1.522], [7.74, 4.427, 8.569], [9.226, 8.308, 11.669], [1.433, 1.55, 3.448], [4.761, 6.555, 0.986], [3.791, 0.797, 5.971], [3.014, 4.626, 6.781], [4.12, 9.117, 1.397], [1.158, 0.409, 6.314], [0.573, 2.303, 11.424], [10.781, 9.433, 5.648], [0.177, 11.28, 0.658], [5.692, 10.524, 5.4], [6.697, 9.714, 11.849], [7.835, 6.212, 11.033], [1.246, 3.923, 2.252], [2.329, 7.287, 1.871], [7.559, 7.691, 5.451], [2.895, 6.005, 11.159], [0.517, 5.025, 11.732], [1.806, 6.275, 4.676], [0.157, 11.133, 4.04], [9.516, 2.495, 7.693], [9.642, 4.896, 3.186], [4.985, 7.475, 10.471], [4.341, 7.543, 3.51]], "Pb": [[0.781, 5.165, 6.442], [0.434, 6.147, 2.412], [7.068, 8.407, 10.041], [6.09, 1.04, 1.46], [7.245, 4.055, 11.322], [10.672, 0.126, 2.141], [0.647, 6.993, 10.531], [7.935, 3.566, 4.08], [6.235, 8.826, 4.029], [7.233, 2.066, 8.413], [11.022, 1.73, 5.844]], "Si": [[3.921, 7.585, 1.926], [4.501, 6.25, 11.42], [1.633, 3.178, 3.656], [11.292, 9.776, 4.095], [8.721, 5.541, 1.96], [11.369, 8.337, 6.775], [9.349, 6.708, 11.378]]}}, "notes_on_the_results": {"why_null": "Values of youngs_modulus_gpa, bulk_modulus_gpa and shear_modulus_gpa that aren't known to be sound are left out."}, "run_times": ["r²SCAN response to a field in our DFT code, 8 runs (98 to 101 atoms): 37 to 45 s each on one H100.", "r²SCAN+rVV10 relaxation in our DFT code, 4 runs (98 to 101 atoms): 150 to 216 s each on 8 vCPUs (AMD EPYC).", "r²SCAN+rVV10 force constants in our DFT code, along moves proposed by the learned potential PET-MAD-S 1.6, 4 runs (98 to 101 atoms): 189 to 487 s each on 8 vCPUs (AMD EPYC, Intel Xeon)."]}